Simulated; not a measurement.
{"formula": "Cr2Pd2C", "space_group": "R-3m", "property": "a calculation that gave no result", "of": {"calculation": "magnetocrystalline anisotropy", "settings": {"functional": "r2SCAN", "self-consistent": false}}, "method": {"name": "magnetocrystalline anisotropy, for the crystal as relaxed in r²SCAN", "program": "dft"}, "notes": ["The remaining notes are on the crystal's structure and ground state.", "r²SCAN puts the magnetic metals Cr, Fe and Co too low in energy beside many of their compounds, so one that has been made can seem unstable, most of all where that element is among its competing phases.", "r²SCAN can give a metal moments that are too large, or that the real one lacks, and can choose the wrong order."], "caution": "The crystal's structure or ground state is in some doubt; see the notes after the results.", "structure": {"cell": {"a": 2.848, "c": 26.15}, "sites": [["Cr", "6c", 0, 0, 0.3759], ["Pd", "6c", 0, 0, 0.1227], ["C", "3a", 0, 0, 0]], "relaxed_in": "r²SCAN", "starting_structure": "a calculated one, made by putting other elements into a structure from the Materials Project or the Crystallography Open Database and relaxing it with the learned potential PET-OMat"}, "ground_state": {"method": "r²SCAN", "program": "dft", "energy_above_hull_meV_per_atom": 100, "magnetic_order": "antiferromagnetic"}, "notes_on_the_results": {"notes": ["The anisotropy is not settled, since the spins' response to spin–orbit coupling comes out unstable. An unstable response may be the method's fault, or the calculated collinear order may be no minimum.", "The remaining notes are on the crystal's structure and ground state.", "In its magnetic order, a distortion strains the crystal by up to 1.1% and shifts atoms by up to 0.08 Å, which is averaged out in the structure that is given."]}, "run_times": {"this_calculation": ["r²SCAN single point with force-theorem magnetic anisotropy, stopped by an error, 3 runs (20 atoms, 200 k-points, spin-polarised): 2.2 to 8.8 min each on 16 vCPUs (AMD EPYC), summing to 13 min."]}}